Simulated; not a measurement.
{"formula": "La3HfBi5", "space_group": "P6_3/mcm", "property": "vacancy", "of": {"defect": "Hf vacancy", "charge": 0}, "method": {"name": "r²SCAN+rVV10 supercell, relaxed in a fixed cell", "program": "dft", "known_error": "In 25 pure metals the vacancy's energy was 0.3 eV from the measured one on average and up to 1.1 eV off; no alloy or metallic compound was checked, and of magnetic compounds only two oxides, whose O vacancies were 0.3 and 0.9 eV too high."}, "notes": ["It is in a supercell of 54 atoms that repeats every 9.8 Å.", "Its cell was run without spin, so no moment was looked for.", "In the compound the chemical potential of Hf is at most its element's, and wherever it is lower, the vacancy costs less by as much.", "The values leave out spin–orbit coupling."], "caution": "Some of these results are doubtful; see the notes after them.", "structure": {"cell": {"a": 9.812, "c": 6.507}, "sites": [["La", "6g", 0.3811, 0, 0.25], ["Hf", "2b", 0, 0, 0], ["Bi", "4d", "1/3", "2/3", 0], ["Bi", "6g", 0.7416, 0, 0.25]], "relaxed_in": "r²SCAN+rVV10", "starting_structure": "a measured one from the Crystallography Open Database"}, "values": {"formation_energy_with_its_atom_put_in_its_element_eV": 2.13, "the_same_with_no_atom_moved_eV": 2.28, "element_as": "hcp Hf (space group P6_3/mmc)", "change_of_net_moment_muB": null}, "ground_state": {"method": "r²SCAN+rVV10", "program": "dft", "energy_above_hull_meV_per_atom": 0, "magnetic_order": "none"}, "notes_on_the_results": {"notes": ["The energy with no atom moved is rough, since it adds the gain by relaxing as found on the relaxation's coarser k-points.", "Relaxing moves the nearest atoms: 6 Bi by 0.07 Å inwards; 2 Hf by 0.09 Å inwards.", "The final run's finer k-points lowered the vacancy's energy by 0.18 eV, which is included. A learned potential (PET-OMat) gave DFT its first guess, and found no other low minimum by pushing the atoms around this vacancy."]}, "run_times": {"this_property": ["The learned potential PET-OMat, relaxations of a supercell with a vacancy (53 atoms, 1 defect position): 23 s on 16 vCPUs (Intel Xeon).", "r²SCAN+rVV10 relaxation in a fixed cell, 2 runs (18 k-points): 45 s (54 atoms, 4 steps) and 76 s (53 atoms, 6 steps) on 16 vCPUs (Intel Xeon).", "r²SCAN+rVV10 single point, 2 runs (18 atoms): 22 s (54 k-points) and 46 s (324 k-points) on 4 vCPUs.", "r²SCAN+rVV10 single point, 2 runs (53 atoms): 32 s (18 k-points) and 1.8 min (108 k-points) on 16 vCPUs (Intel Xeon).", "Together these used 81 vCPU-minutes.", "Its runs, timed or not, include those on the perfect crystal, but not any shared ones behind its element's energy."]}}